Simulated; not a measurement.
{"series": "RuF4* → RuF3* + F* on RuAl(100)", "what_changes": "the layer that covers the face", "about": "These values are gathered from the members' own records, and the series may have further members that aren't given here. A pair of members is compared in the methods that have both. The methods disagree on it if two put it in opposite orders, each by more than any stated margin, and it's otherwise too close to tell if one is within that margin. Signs are counted likewise. A percentage is null where the mean size is within the margin. Agreement between methods doesn't show that they're right.", "quantities": [{"quantity": "the top above the reactants, in eV", "methods_and_checks": ["Plane-wave PAW DFT. rev-vdW-DF2 made the structures and vibrations, from starts that learned potentials proposed, and r²SCAN+rVV10, optB88-vdW and RPBE are single points on those structures. optB88-vdW is close kin to rev-vdW-DF2, so their agreement shows little. RPBE has no dispersion, so it binds large fragments too weakly, to the slab and to each other. A star marks what is adsorbed. Energies are electronic, with no zero-point energy unless they say so. PET-MAD ran with D3 dispersion. A covered cell keeps its whole layer, and no barrier to getting through that is counted. Against 15 barriers of small molecules on Ru, Rh, Ir and NiAl, derived from measurements (three are those of functionals that match molecular beams, one of them RPBE), the mean absolute error was 0.41 eV (46% of the mean size) in rev-vdW-DF2, 0.50 (55%) in r²SCAN+rVV10, 0.35 (39%) in optB88-vdW and 0.16 (18%) in RPBE. On average rev-vdW-DF2 put the 7 from the gas 0.56 eV (77%) too low, the 5 splittings on the surface 0.29 eV (31%) too low and the 3 recombinations 0.28 eV (22%) too high. In rev-vdW-DF2, 29 differences between them of over 0.2 eV (0.87 on average) were 58% off, and 86% had the right sign. So rev-vdW-DF2 missed our pass mark (0.2 eV and 25%, with differences under 50% off and 85% right in sign). RPBE met it. Trends between faces are barely tested. No measured case had a halogen, a precursor or a large ligand, or was on Mo or a silicide. That check is of clean faces. Among spectators only two values were checked, water's binding among O on Ru and CO's barrier to burning among O on Rh (with 0.44 of a layer, against the measured 0.5), and the mean absolute error was 0.18 eV (20% of the mean size) in rev-vdW-DF2, 0.33 (37%) in r²SCAN+rVV10, 0.18 (21%) in optB88-vdW and 0.27 (30%) in RPBE. These are too few for a pass."], "members": [{"member": "none", "rev-vdW-DF2": 0.64, "r²SCAN+rVV10": 0.75, "optB88-vdW": 0.61, "RPBE": 0.47}, {"member": "I*, 5 in the cell, or 4.7 a nm²", "note": "Its own record lists doubts. ", "rev-vdW-DF2": 0.82, "r²SCAN+rVV10": 0.95, "optB88-vdW": 0.78, "RPBE": 0.78}, {"member": "CH3*, 6 in the cell, or 5.6 a nm²", "note": "Its own record lists doubts. ", "rev-vdW-DF2": 0.7, "r²SCAN+rVV10": 0.77, "optB88-vdW": 0.67, "RPBE": 0.61}, {"member": "C*, 8 in the cell, or 7.4 a nm²", "note": "Its own record lists doubts.", "rev-vdW-DF2": 0.35, "r²SCAN+rVV10": 0.44, "optB88-vdW": 0.33, "RPBE": 0.28}, {"member": "Al*, 10 in the cell, or 9.3 a nm²", "note": "On the lowest proposed path DFT found no saddle, and its start relaxed straight to the products. Its own record lists doubts.", "r²SCAN+rVV10": -1.1, "optB88-vdW": -1.22, "RPBE": -1.43}, {"member": "F*, 12 in the cell, or 11.2 a nm²", "note": "Its own record lists doubts. ", "rev-vdW-DF2": 0.83, "r²SCAN+rVV10": 0.77, "optB88-vdW": 0.8, "RPBE": 0.77}]}]}